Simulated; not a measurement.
{"formula": "VRh6Pt", "space_group": "P4/mmm", "property": "relaxed structure and formation energy", "method": {"name": "r²SCAN", "program": "dft", "known_error": "On alloys and other crystals with few anions or none in our tests, it missed measured formation enthalpies by 0.05 eV per atom and volumes by 1.5% on average. Its competing phases and elements may have used any of our builds. Put on one zero, their energies agreed within 0.13 meV per atom in nine of ten, but about one magnetic run in fifty ended in another state."}, "notes": ["A learned potential took the relaxation's first steps, and DFT finished it. No distortion of lower symmetry was looked for, except any that an order of spins or orbitals brings, so the crystal may be unstable against one.", "The values with spin–orbit coupling rest on a further run, with no atom moved. All the others leave it out.", "The hull is built from a list of measured and predicted phases of these elements, in the same method. Most of those were relaxed by a learned potential and then loosely by DFT, which in a few left the potential's cell as it was.", "In our tests the cohesive energies of 22 transition metals missed by 0.4 eV per atom on average, and a compound carries its elements' errors in proportion.", "The states at the Fermi level are averaged over about 0.1 eV.", "A label such as Rh1 counts that element's sites, in the structure's order.", "The formation energy is relative to bcc V, fcc Rh and fcc Pt.", "Our list of phases has no other structure of this formula, so none was compared."], "structure": {"cell": {"a": 5.4, "c": 3.783}, "sites": [["V", "1a", 0, 0, 0], ["Rh", "2f", 0, 0.5, 0], ["Rh", "4k", 0.2437, 0.2437, 0.5], ["Pt", "1c", 0.5, 0.5, 0]], "relaxed_in": "r²SCAN", "before_relaxation": {"source": "a calculated one from the Alexandria database", "space_group": "P4/mmm", "cell": {"a": 5.451, "c": 3.827}, "sites": [["V", "1a", 0, 0, 0], ["Rh", "2f", 0, 0.5, 0], ["Rh", "4k", 0.2436, 0.2436, 0.5], ["Pt", "1c", 0.5, 0.5, 0]]}}, "values": {"formation_energy_eV_per_atom": -0.209, "energy_above_hull_meV_per_atom": 41, "cohesive_energy_eV_per_atom": 5.58, "band_gap_eV": 0.0, "states_at_fermi_level_per_eV_per_atom": 1.05, "unenhanced_sommerfeld_coefficient_mJ_per_K2_per_mol_of_atoms": 2.48, "density_g_per_cm3": 13.0, "volume_Å3_per_atom": 13.79, "magnetic_order": "none", "formation_energy_with_spin_orbit_eV_per_atom": -0.213, "band_gap_with_spin_orbit_eV": 0.0, "states_at_fermi_level_with_spin_orbit_per_eV_per_atom": 1.03, "dimensions_of_bonding": 3, "is_polar": false, "nearest_neighbours_Å": {"Rh–Rh": 2.63, "V–Rh": 2.65, "Rh–Pt": 2.7}, "neighbours": {"V": "12 Rh (8 at 2.65 and 4 at 2.70 Å) [cuboctahedron]", "Rh1": "8 Rh at 2.69 Å, 2 V at 2.70 Å and 2 Pt at 2.70 Å [cuboctahedron]", "Rh2": "8 Rh (2 at 2.63, 4 at 2.69 and 2 at 2.77 Å), 2 V at 2.65 Å and 2 Pt at 2.72 Å [cuboctahedron]", "Pt": "12 Rh (4 at 2.70 and 8 at 2.72 Å) [cuboctahedron]"}, "shortest_distances_of_other_pairs_Å": {"V–V": 3.78, "Pt–Pt": 3.78, "V–Pt": 3.82}, "lowest_mixture_of_other_formulas": [{"formula": "VRh5", "space_group": "Cmmm", "share_of_atoms": 0.562, "formation_energy_eV_per_atom": -0.291, "structure_is_from": "OQMD"}, {"formula": "VRh4Pt4", "space_group": "I4/mmm", "share_of_atoms": 0.281, "formation_energy_eV_per_atom": -0.308, "structure_is_from": "our own calculations"}, {"formula": "Rh", "share_of_atoms": 0.156}], "energy_above_that_mixture_meV_per_atom": 41}, "notes_on_the_results": {"notes": ["No lower state came from starting with parallel or opposed spins."]}, "run_times": {"relaxation_and_ground_state": ["The learned potential PET-OMat, first guess at the structure, which DFT may not use (8 atoms): 10 s on 4 vCPUs (AMD EPYC).", "r²SCAN single point, 20 runs: from 6 s (8 atoms, 300 k-points, light settings) to 36 s (16 atoms, 150 k-points, spin-polarised, light settings) on 4 vCPUs, summing to 5.5 min.", "r²SCAN relaxation (8 atoms, 320 k-points, 5 steps): 16 s on 4 vCPUs (Intel Xeon).", "r²SCAN single point with band energies (8 atoms, 384 k-points, bands at 184 k-points): 17 s on 4 vCPUs (AMD EPYC).", "r²SCAN single point with density of states (8 atoms, 250 k-points, 2,000-point k-mesh for the density of states): 21 s on 4 vCPUs (AMD EPYC).", "r²SCAN+SOC single point with density of states (8 atoms, 250 k-points, 2,000-point k-mesh for the density of states): 23 s on 16 vCPUs (AMD EPYC).", "Together these used 32 vCPU-minutes."]}}